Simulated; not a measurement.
{"title": "Selective deposition: a molecule's loss from a full layer of SiMe₂(nBu)(NMe₂) [butyl(dimethylamino)dimethylsilane] on amorphous HfO₂ with 6.7 OH per nm², by heat", "notation": "A star marks what is bound to the surface. Where an atom or a bond is called the face's, it may be the layer's.", "scope": "Only a few sorts of loss were searched, and “the by-product” is whatever leaves the layer. The molecule's going back as it came isn't among them. A step that takes a proton of the face's was tried only for a molecule with one nearby. No other isomer of what leaves was searched.", "series": [{"series": "Selective deposition: a molecule's loss from a layer of SiMe₂(nBu)(NMe₂) [butyl(dimethylamino)dimethylsilane] on each surface, by heat", "what_changes": "the surface"}, {"series": "Selective deposition: a molecule's loss from a layer of each inhibitor on amorphous HfO₂ with 6.7 OH per nm², by heat", "what_changes": "the inhibitor"}], "method": {"slab": "The slab was cut from a glass that the learned potential PET-MAD-S 1.6 quenched from the melt, and that r²SCAN+rVV10 relaxed to zero stress. Its lower part is held, and carries three split water molecules. That potential placed the water, and annealed the slab, and r²SCAN+rVV10 then chose among several forms. It carries a layer of SiC₆H₁₅ from SiMe₂(nBu)(NMe₂), held by Si–O bonds, in place of some of the face's H (SiMe₂(nBu)(NMe₂) + H* → SiC₆H₁₅* + C₂H₇N), with 3 in the cell, or 2.5 per nm². Learned potentials proposed that packing, and it's full by our own criterion. For each sort of loss up to three molecules were tried, from the half that the potential finds better held (or the nearest pairs, for a disulfide), and the easiest is given. A weaker one may go sooner, and the last ones later. For this record DFT relaxed all but the 49 held atoms of the slab's 168 (Hf₂₈Si₃C₁₈H₅₆O₆₃), in a periodic cell of 11.05 by 10.82 Å at 92° (1.19 nm²) that is 32.5 Å high.", "dft": "Plane-wave PAW DFT in our DFT code, with a cutoff of 540 eV (around which the plane waves fade out), the Γ point alone, Gaussian smearing of 0.01 eV and a dipole correction. Each gas is one molecule in a box, at the same cutoff. Structures were converged on r²SCAN+rVV10's own forces, to 0.03 eV/Å unless a doubt says otherwise, by our optimiser, in which a learned potential only chooses the next point. Each energy is then a single point with a search for lower electronic states, magnetic ones included. The values in HSE06-D3(BJ), optB88-vdW, rev-vdW-DF2 and ωB97M-V are such single points on r²SCAN+rVV10's structures, and not those methods' own minima or saddles. VASP 6.6.1 repeated r²SCAN+rVV10's single points, with its own PAW datasets and a cutoff of 600 eV.", "search_for_reactions": "The sorts of reaction were chosen by rule, from the molecule's groups and the face's sites. Each was searched with the potential PET-MAD (PET-MAD-S 1.6, learned from r²SCAN without spin), with D3(BJ) added, from many conformers at a few sites of each kind, by climbing from half-made bonds and by driving them. DFT followed the likeliest paths of the likeliest sorts, going by their tops and by how firmly their products are held. A product is its own path's, and a lower one may lie at another site. A saddle has a negative curvature in DFT, and was followed down on both sides. No barrier was searched for between the layer and a path's own start. A lower path, or another reaction altogether, may exist.", "warnings": "The optimiser's points go through the program's interface for dynamics, which can warn of a trajectory's energy whenever the search jumps to an unrelated structure. A real change of electronic state at a given structure shows against its single point, and is then listed as a doubt.", "states": "All of these are r²SCAN+rVV10's, unless a key names another method. An atom's number is its place in the cell, and a bonded neighbour is any atom within about 1.3 times the sum of the covalent radii, which at a saddle can be a mere contact. Energies count from the surface before the step, with any arriving gas far away. An imaginary wavenumber is from DFT's curvature along a direction that the optimiser's model gave, so its size is a lower limit. A slab's gap and edges are those of the whole thin slab at its k-points, surface states and underside included, so they aren't the material's own. Where a molecule has no bound empty level, its LUMO is a state of its box. The dipole is the whole cell's, and is positive where its positive end is on top. Lists of vibrations hold the other atoms still, and so can give a smaller imaginary one. Positions are those of the molecule and the atoms that hold it, with the vacuum along +z."}, "known_errors": ["This method's transition states missed our check against measurements: r²SCAN+rVV10 put 18 of 19, mostly of small molecules on silicon and metals, lower against the gas than experiments do, and was off by 0.38 eV on average (76% of their mean size, or 3.7 decades in a rate at 250 °C), and rev-vdW-DF2 by 0.30 eV (59%). A second check judged r²SCAN+rVV10's mean errors by pass marks that we fixed beforehand. Its measurements are mostly of small molecules, and its desorptions mostly of weakly bound ones, near 200 K. The 55 free-energy barriers to desorption from metals were 22% off, mostly too high, which passes, but is no better than guessing one value for all (rev-vdW-DF2 was 30% off, mostly too low, and misses). Without Au and Ag r²SCAN+rVV10's error is 32%, which would miss. The 31 on bare oxides and graphite were 18% off, which passes (rev-vdW-DF2 was 29% off, and misses). The 20 prefactors of desorption were 1.5 decades off, mostly too high, which only just passes, but is no better than guessing one value for all. The 16 free-energy barriers to a first reaction on metals were 26% off, mostly too low, which misses (rev-vdW-DF2 was 26% off, mostly too low, and misses). The 14 free-energy barriers to a layer's decomposition on metals were 51% off, mostly too high, which misses, and is no better than guessing one value for all (rev-vdW-DF2 was 50% off, and misses). The worst was four times too high, in a perfect layer that left its fragments no free site, and 3 more layers gave no value. The 10 chances that a precursor reacts at a collision were 4.2 decades off, too high in 8, which misses, and is no better than guessing one value for all (rev-vdW-DF2 was 4.0 decades off, too high in 8, and misses). About half of those references are our estimates from the dose that saturates a face, whereas the calculation is for its best site. The 12 chances that H₂ or CH₄ reacts at a collision with a metal were 1.6 decades off, too high in 12, which passes (rev-vdW-DF2 was 1.0 decades off, too high in 10, and passes). The 43 full layers' densities were 27% off, which misses. On metals the outcome was right for 42 of 43 molecules that react on heating, and 18 of 27 that leave whole, which misses. Another 5 of its slowest cases hadn't ended. No rate was checked for a precursor of Mo, Ru or Hf, on a native oxide, or for any precursor on a layer.", "Outside the rates, energies are electronic ones, extrapolated to no smearing, with no zero-point, thermal or entropy terms and no spin–orbit coupling. They hold for this slab and coverage, and the slab's size wasn't varied for this case.", "The layer is one small, perfect patch, and its neighbours' rearranging adds noise to every energy. A molecule beside a gap, a step or an earlier loss may go much sooner. One that has made further bonds to the face or to its neighbours, which this layer leaves out, may go much later.", "These are calculated steps on ideal slabs, and no forecast of whether or where a film grows, even where the methods agree. A rule that we built on such steps called 22 of 50 published cases of selective deposition rightly (44%), where always saying “no selectivity” gets 25."], "doubts": ["This is one patch of 1.2 nm² of one glass, whose sites differ from each other and from other patches'.", "Some of these results are doubtful; see the notes after them."], "reactions": [{"sort": "leaving with a proton of the face's", "equation": "C₆H₁₅OSi* + H* → C₆H₁₆OSi", "reacting_bonds": {"where_the_path's_search_began": "with the proton of an OH bonded to two Hf, for the second molecule that was tried", "bonds_to_form": ["H100–O99"], "bonds_to_break": ["O70–H100"], "bonds_free_to_break_or_stay": ["O99–Hf71"]}, "outcome": "One saddle was found on the path.", "doubts": ["Some of these results are doubtful; see the notes after them."], "values": [{"quantity": "energy of the highest saddle, from the surface before it", "eV": {"r²SCAN+rVV10": 0.45, "HSE06-D3(BJ)": 0.47, "optB88-vdW": 0.4, "rev-vdW-DF2": 0.39, "ωB97M-V": 0.52, "r²SCAN+rVV10 in VASP": 0.46}, "agreement": "The slab's 5 methods with dispersion agree on the sign, and span 0.13 eV, or 29% of r²SCAN+rVV10's value."}, {"quantity": "reaction energy with all the products on the surface, from the surface before it", "eV": {"r²SCAN+rVV10": 0.27, "HSE06-D3(BJ)": 0.29, "optB88-vdW": 0.18, "rev-vdW-DF2": 0.2, "ωB97M-V": 0.25, "r²SCAN+rVV10 in VASP": 0.29}, "agreement": "The slab's 5 methods with dispersion agree on the sign, and span 0.11 eV, or 41% of r²SCAN+rVV10's value."}, {"quantity": "reaction energy with the by-product in the gas, from the surface before it", "eV": {"r²SCAN+rVV10": 1.75, "HSE06-D3(BJ)": 1.87, "optB88-vdW": 1.76, "rev-vdW-DF2": 1.39, "ωB97M-V": 1.87, "r²SCAN+rVV10 in VASP": 1.82}, "agreement": "The slab's 5 methods with dispersion agree on the sign, and span 0.48 eV, or 27% of r²SCAN+rVV10's value."}, {"quantity": "desorption energy of the by-product, which includes the surface's relaxation afterwards, with no barrier searched for", "eV": {"r²SCAN+rVV10": 1.48, "HSE06-D3(BJ)": 1.58, "optB88-vdW": 1.58, "rev-vdW-DF2": 1.2, "ωB97M-V": 1.62, "r²SCAN+rVV10 in VASP": 1.52}, "agreement": "The slab's 5 methods with dispersion agree on the sign, and span 0.42 eV, or 28% of r²SCAN+rVV10's value."}], "states": [{"state": "the path's start", "is": "a minimum", "energy_eV": 0.36, "lengths_Å": {"H100–O99": 1.63, "O70–H100": 1.0, "O99–Hf71": 2.09}}, {"state": "the saddle", "is": "a saddle", "energy_eV": 0.45, "lengths_Å": {"H100–O99": 1.23, "O70–H100": 1.18, "O99–Hf71": 2.21}, "angles_deg": {"O70–H100–O99": 144, "Hf71–O99–H100": 73}, "imaginary_wavenumber_per_cm": 692, "bonded_neighbours_Å": {"O70": "H100 1.18, Hf55 2.00, Hf71 2.10", "Hf71": "O56 2.01, O80 2.06, O70 2.10, O61 2.11, O67 2.18, O99 2.21, H100 2.19", "O99": "H100 1.23, Si147 1.65, Hf71 2.21", "H100": "O70 1.18, O99 1.23, Hf71 2.19"}, "bader_charges_e": {"O70": -1.33, "Hf71": 2.71, "O99": -1.52, "H100": 0.62}, "gap_eV": {"r²SCAN+rVV10": 4.39, "HSE06-D3(BJ)": 5.51}, "dipole_e_Å": 0.56}, {"state": "the path's end", "is": "a minimum", "energy_eV": 0.27, "lengths_Å": {"H100–O99": 0.99, "O70–H100": 1.73, "O99–Hf71": 2.35}, "bonded_neighbours_Å": {"O70": "Hf55 1.96, Hf71 2.00", "Hf71": "O56 2.00, O70 2.00, O80 2.08, O61 2.11, O67 2.19, O99 2.35", "O99": "H100 0.99, Si147 1.69, Hf71 2.35", "H100": "O99 0.99"}, "bader_charges_e": {"O70": -1.32, "Hf71": 2.7, "O99": -1.47, "H100": 0.63}, "gap_eV": {"r²SCAN+rVV10": 4.37, "HSE06-D3(BJ)": 5.45}, "dipole_e_Å": 0.67}, {"state": "the surface after the step", "is": "a minimum", "bonded_neighbours_Å": {"O70": "Hf71 1.94, Hf55 1.98", "Hf71": "O70 1.94, O56 1.97, O80 2.08, O61 2.09, O67 2.16"}, "bader_charges_e": {"O70": -1.31, "Hf71": 2.66}, "gap_eV": {"r²SCAN+rVV10": 4.31, "HSE06-D3(BJ)": 5.38}, "band_edges_from_the_vacuum_eV": {"r²SCAN+rVV10": {"highest_filled": -5.75, "lowest_empty": -1.44}, "HSE06-D3(BJ)": {"highest_filled": -6.44, "lowest_empty": -1.05}}, "dipole_e_Å": 0.49, "other_bonds_since_the_reactants": "Hf74–O96 formed"}, {"state": "the leaving gas", "is": "a molecule of SiC₆H₁₆O", "lengths_Å": {"H100–O99": 0.96}, "bonded_neighbours_Å": {"O99": "H100 0.96, Si147 1.66", "H100": "O99 0.96"}, "bader_charges_e": {"O99": -1.42, "H100": 0.58}, "homo_lumo_gap_eV": {"r²SCAN+rVV10": 6.27, "HSE06-D3(BJ)": 6.62}}], "vibrations_at_its_top": {"method": "r²SCAN+rVV10, harmonic, with imaginary wavenumbers written as negative", "moving_atoms": "C6H16HfO2Si", "zero_point_energy_less_the_reactants_eV": -0.11, "wavenumbers_per_cm": [3103, 3098, 3085, 3084, 3080, 3060, 3038, 3027, 3015, 3002, 2999, 2990, 2982, 2980, 2972, 1731, 1498, 1492, 1477, 1461, 1452, 1448, 1441, 1435, 1430, 1384, 1368, 1336, 1312, 1298, 1267, 1262, 1223, 1203, 1119, 1096, 1063, 1032, 1015, 964, 902, 881, 847, 834, 798, 757, 735, 714, 699, 688, 663, 641, 477, 434, 408, 348, 303, 292, 265, 238, 227, 224, 218, 209, 202, 193, 175, 169, 148, 141, 133, 125, 106, 95, 78, 61, 50, -682]}, "positions_Å": {"the saddle": "Hf55 4.21 4.97 17.02; O56 6.77 6.88 13.46; O61 8.28 4.73 14.86; O67 7.90 8.73 14.86; O70 5.88 5.94 16.49; Hf71 7.48 6.63 15.32; O80 9.51 6.83 15.60; O99 7.33 7.51 17.33; H100 6.40 6.71 17.22; Si147 8.23 7.56 18.71; C148 6.99 7.65 20.10; H149 6.31 6.79 20.03; H150 7.44 7.64 21.09; H151 6.39 8.55 20.00; C152 9.33 9.06 18.65; H153 8.76 9.95 18.39; H154 10.12 8.94 17.90; H155 9.82 9.24 19.61; C156 8.67 2.26 17.89; C157 9.42 3.47 18.44; C158 8.55 4.72 18.45; C159 9.28 6.00 18.85; H160 9.29 1.36 17.91; H161 8.38 2.45 16.85; H162 7.76 2.06 18.46; H163 10.31 3.67 17.83; H164 9.78 3.26 19.45; H165 7.68 4.56 19.10; H166 8.13 4.84 17.44; H167 9.67 5.91 19.87; H168 10.16 6.13 18.20", "the surface after the step": "Hf55 4.44 5.09 16.87; O56 6.76 6.87 13.41; O61 8.31 4.70 14.83; O67 7.83 8.68 14.94; O70 6.07 6.15 16.50; Hf71 7.47 6.57 15.22; O80 9.49 6.81 15.65"}, "notes_on_the_results": {"doubts": ["By the surface after the step, Hf74–O96 formed too. The energies include that.", "In the saddle the molecule comes within 2.3 Å of its periodic image, so the values are those of a crowded layer."]}}], "rates": {"about": "Rates are by transition-state theory, from each named method's energies on r²SCAN+rVV10's structures, with a value for each temperature. The spread is the range of the methods' logarithms. rev-vdW-DF2 and optB88-vdW are close kin, so their agreement shows little. Gases are ideal, with their translation, rigid rotation, symmetry number and spin. Calculated vibrations are r²SCAN+rVV10's harmonic ones, of the whole molecule and of the surface's light atoms that it engages. A small imaginary one counts as real, and any under 50 cm⁻¹ is raised to that. Every site is taken to cover 0.2 nm², to match the calculated one, to ignore its neighbours and to trap each molecule that strikes it while it's empty. Desorption follows from that by detailed balance. “At once” marks a constant over kT/h, about 10¹³ s⁻¹, where this theory fails and no spread is given. A reaction's rate is how fast an unreacted site is converted for good, if that were its only reaction. A layer's group that leaves as a molecule counts as lost only once it's in the gas. Tunnelling, other conformers and a weakly bound molecule's free gliding are left out, so the spread isn't the whole error. These are single steps on an ideal face, and not rates of growth.", "celsius": [150, 250, 350, 450], "reactions": [{"equation": "C₆H₁₅OSi* + H* → C₆H₁₆OSi", "vibrations": "calculated", "over_its_transition_state": {"log10_prefactor_per_second_at_250_C": 13.3, "arrhenius_activation_energy_eV_at_250_C": {"r²SCAN+rVV10": 0.38, "rev-vdW-DF2": 0.31, "optB88-vdW": 0.32, "HSE06-D3(BJ)": 0.39, "ωB97M-V": 0.44}, "log10_rate_constant_per_second": {"r²SCAN+rVV10": [8.8, 9.7, 10.3, 10.7], "rev-vdW-DF2": [9.6, 10.3, 10.8, 11.2], "optB88-vdW": [9.5, 10.2, 10.7, 11.1], "HSE06-D3(BJ)": [8.6, 9.5, 10.1, 10.6], "ωB97M-V": [8.1, 9.1, 9.8, 10.3], "spread": [1.5, 1.2, 1.0, 0.9]}}, "log10_reverse_rate_constant_per_second": {"r²SCAN+rVV10": [11.8, 11.9, 12.1, 12.2], "rev-vdW-DF2": [11.7, 11.9, 12.0, 12.1], "optB88-vdW": [11.3, 11.6, 11.8, 11.9], "HSE06-D3(BJ)": [11.8, 12.0, 12.1, 12.2], "ωB97M-V": [10.8, 11.1, 11.4, 11.6], "spread": [1.0, 0.9, 0.7, 0.6]}, "desorption_of_its_by_product": {"log10_prefactor_per_second_at_250_C": 20.2, "arrhenius_activation_energy_eV_at_250_C": {"r²SCAN+rVV10": 1.38, "rev-vdW-DF2": 1.1, "optB88-vdW": 1.48, "HSE06-D3(BJ)": 1.47, "ωB97M-V": 1.51}, "log10_rate_constant_per_second": {"r²SCAN+rVV10": [3.8, 7.0, 9.1, 10.6], "rev-vdW-DF2": [7.2, 9.7, 11.4, 12.6], "optB88-vdW": [2.7, 6.0, 8.3, 9.9], "HSE06-D3(BJ)": [2.7, 6.0, 8.3, 9.9], "ωB97M-V": [2.2, 5.7, 8.0, 9.7], "spread": [5.0, 4.0, 3.4, 2.9]}}, "log10_rate_per_site_per_second": {"r²SCAN+rVV10": [0.9, 4.7, 7.3, 9.1], "rev-vdW-DF2": [5.1, 8.1, 10.1, 11.0], "optB88-vdW": [0.8, 4.6, 7.2, 9.0], "HSE06-D3(BJ)": [-0.5, 3.6, 6.3, 8.3], "ωB97M-V": [-0.5, 3.6, 6.3, 8.3], "spread": [5.6, 4.5, 3.8, 2.7]}}]}, "notes_on_the_results": {"doubts": ["The layer is crowded, in that its weakest molecule gains 0.5 eV less than a lone one in r²SCAN+rVV10. Any one molecule's loss can relieve that, so a fast loss may only thin the layer."]}, "run_times": ["r²SCAN+rVV10 relaxation in our DFT code, with the learned potential PET-MAD choosing the steps, 2 runs (144 to 168 atoms): 250 to 506 s each on 16 vCPUs (Intel Xeon).", "r²SCAN+rVV10 single point in our DFT code, with a search for lower electronic states, 6 runs (144 to 168 atoms): 124 to 273 s each on 16 vCPUs (AMD EPYC, Intel Xeon).", "search for the step's paths with the learned potential PET-MAD and D3(BJ) (168 atoms): 4,531 s on 32 vCPUs (AMD EPYC).", "r²SCAN+rVV10 search for saddles and their ends in our DFT code, with the learned potential PET-MAD choosing the steps (168 atoms): 723 s on 16 vCPUs (AMD EPYC).", "r²SCAN+rVV10 relaxation of a molecule in our DFT code, with the learned potential PET-MAD choosing the steps (24 atoms): 79 s on 8 vCPUs (Intel Xeon).", "r²SCAN+rVV10 single point of a molecule in our DFT code, with a search for lower electronic states (24 atoms): 66 s on 8 vCPUs (Intel Xeon).", "rev-vdW-DF2 single point of a molecule in our DFT code, with a search for lower electronic states (24 atoms): 33 s on 8 vCPUs (AMD EPYC).", "optB88-vdW single point of a molecule in our DFT code, with a search for lower electronic states (24 atoms): 38 s on 8 vCPUs (AMD EPYC).", "HSE06-D3(BJ) single point of a molecule in our DFT code, with a search for lower electronic states (24 atoms): 34 s on 16 vCPUs (AMD EPYC).", "ωB97M-V single point of a molecule in our DFT code, with a search for lower electronic states (24 atoms): 241 s on 16 vCPUs (Intel Xeon).", "rev-vdW-DF2 single point in our DFT code, with a search for lower electronic states (168 atoms): 158 s on 16 vCPUs (Intel Xeon).", "optB88-vdW single point in our DFT code, with a search for lower electronic states (168 atoms): 167 s on 16 vCPUs (Intel Xeon).", "HSE06-D3(BJ) single point in our DFT code, with a search for lower electronic states (168 atoms): 490 s on 16 vCPUs (AMD EPYC).", "ωB97M-V single point in our DFT code, with a search for lower electronic states (168 atoms): 1,518 s on 16 vCPUs (AMD EPYC).", "rev-vdW-DF2 single points on 3 structures in our DFT code, with a search for lower electronic states (168 atoms): 238 s on 16 vCPUs (AMD EPYC).", "optB88-vdW single points on 3 structures in our DFT code, with a search for lower electronic states (168 atoms): 373 s on 16 vCPUs (Intel Xeon).", "HSE06-D3(BJ) single points on 3 structures in our DFT code, with a search for lower electronic states (168 atoms): 4,145 s on 16 vCPUs (Intel Xeon).", "ωB97M-V single points on 3 structures in our DFT code, with a search for lower electronic states (168 atoms): 8,326 s on 16 vCPUs (Intel Xeon).", "r²SCAN+rVV10 force constants by finite differences in our DFT code, 9 runs (144 to 168 atoms): 322 to 3,471 s each on 16 vCPUs (AMD EPYC, Intel Xeon).", "r²SCAN+rVV10 force constants by finite differences in our DFT code (24 atoms): 4,047 s on 8 vCPUs (Intel Xeon)."]}